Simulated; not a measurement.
{"formula": "YCo4Si2", "space_group": "P4_2/mnm", "property": "magnetic ground state among collinear orders", "method": {"name": "r²SCAN", "program": "dft", "known_error": "On metals of V to Ni other than oxides and halides in our tests, it told rightly whether a magnet has a net moment or is an antiferromagnet in 82 of 96, made strong magnets' net moments 14% too large on average, and gave moments to 13 of 22 that have no magnetic order. Its competing phases and elements may have used any of our builds. Put on one zero, their energies agreed within 0.13 meV per atom in nine of ten, but about one magnetic run in fifty ended in another state."}, "notes": ["The moments are spins alone, and a site's is that within a sphere whose radius is about 0.4 of its atom's shortest bond.", "Moments that are too large can reverse the polarisation's sign, as they do in iron.", "r²SCAN puts the magnetic metals Cr, Fe and Co too low in energy beside many of their compounds, so one that has been made can seem unstable, most of all where that element is among its competing phases.", "In our tests r²SCAN made most magnetic metals' net moments too large, a few by over half. A weak moment can be several times too large, and even a large one may not be real."], "caution": "Some of these results are doubtful; see the notes after them.", "values": {"magnetic_order": "ferromagnetic", "kind_of_order_is_decided_in_this_method": false, "net_moment_μB_per_formula_unit": 5.56, "magnetisation_T": 0.69, "site_moments_μB": {"Y": -0.04, "Co": 1.54, "Si": -0.03}, "spin_polarisation_at_fermi_level_percent": -31, "list_of_orders": [{"order": "parallel spins", "energy_meV_per_magnetic_atom": 0}, {"order": "spins opposed in 1/4 of the Co–Co pairs at 2.45 Å, 1/4 at 2.56 Å, 1/4 at 2.60 Å and half at 4.36 Å", "energy_meV_per_magnetic_atom": 30}, {"order": "spins opposed in none of the Co–Co pairs at 2.45 Å, none at 2.56 Å, all at 2.60 Å and all at 4.36 Å", "energy_meV_per_magnetic_atom": 40}, {"order": "spins opposed in none of the Co–Co pairs at 2.45 Å, half at 2.56 Å, none at 2.60 Å and all at 4.36 Å", "energy_meV_per_magnetic_atom": 44}, {"order": "spins opposed in all of the Co–Co pairs at 2.45 Å, half at 2.56 Å, none at 2.60 Å and all at 4.36 Å (1.1 μB on Co)", "energy_meV_per_magnetic_atom": 46}]}, "structure": {"cell": {"a": 7.037, "c": 3.773}, "sites": [["Y", "2a", 0, 0, 0], ["Co", "8i", 0.1502, 0.5885, 0], ["Si", "4f", 0.2824, 0.2824, 0]], "relaxed_in": "r²SCAN", "starting_structure": "a calculated one from the Alexandria database"}, "ground_state": {"method": "r²SCAN", "program": "dft", "energy_above_hull_meV_per_atom": 122}, "notes_on_the_results": {"notes": ["By their coarse meshes of k-points, the list's energies can be several meV off.", "The polarisation is averaged over about 0.1 eV, and is negative since it favours the minority spin.", "The magnetic order is undecided, since the lowest states are too close to rank with confidence. One of them has opposed spins and no net moment, and the values are for another.", "This is the lowest state found from 18 collinear starts. The list's distances and energies, per Co, are from rougher runs with fewer k-points, on the structure relaxed from parallel spins. With the two compared states relaxed and with the full k-points, the best other state (spins opposed in all of the pairs at 2.45 Å, half at 2.56 Å, all at 2.60 Å and all at 4.36 Å) lies 1.8 meV per Co higher. The list leaves out further states, from +54 up.", "The best other state, which lay at +58 meV per Co in the rougher runs, has relaxed into a structure that differs from the ground state's by a strain of up to 5.9% and shifts of up to 0.08 Å. A start with parallel spins that is relaxed from there reaches no clearly lower form."]}}